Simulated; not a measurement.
{"series": "Responses to fields and strains: GaN with 4 X on cation sites and 4 Hf on cation sites, in a cell of 48 formula units, as a film at 0% strain", "what_changes": "the element X", "about": "These values are gathered from the members' own records, and the series may have further members that aren't given here. A pair of members is compared in the methods that have both. The methods disagree on it if two put it in opposite orders, each by more than any stated margin, and it's otherwise too close to tell if one is within that margin. Signs are counted likewise. A percentage is null where the mean size is within the margin. Agreement between methods doesn't show that they're right.", "quantities": [{"quantity": "the wurtzite phase's static permittivity along c", "methods_and_checks": ["DFT, for one domain at 0 K, from structures that the learned potential PET-MAD proposed. Each functional has its own relaxations. Against measurements, the static permittivity of stress-free cells in r²SCAN+rVV10 had errors of +0 to +1% (2 values) in GaN."], "members": [{"member": "Mg", "r²SCAN+rVV10": 11.88, "r²SCAN": 11.95, "PBEsol": 12.68, "LDA": 12.22}, {"member": "Ca", "r²SCAN+rVV10": 12.24, "r²SCAN": 12.35, "PBEsol": 13.05, "LDA": 12.56}, {"member": "Zn", "r²SCAN+rVV10": 12.41, "r²SCAN": 12.5, "PBEsol": 13.17, "LDA": 12.65}], "agreement": {"margin": 0.05, "all methods": {"on_each_member's_sign": {"agree": 3, "disagree": 0}, "on_each_pair's_order": {"agree": 3, "disagree": 0}}, "r²SCAN against r²SCAN+rVV10": {"on_each_member's_sign": {"agree": 3, "disagree": 0}, "on_each_pair's_order": {"agree": 3, "disagree": 0}, "mean_difference": 0.09, "mean_absolute_difference_as_percent_of_the_mean_size": 0.7, "mean_absolute_difference_in_changes_between_members_as_percent_of_their_mean_size": 7.5}, "PBEsol against r²SCAN+rVV10": {"on_each_member's_sign": {"agree": 3, "disagree": 0}, "on_each_pair's_order": {"agree": 3, "disagree": 0}, "mean_difference": 0.79, "mean_absolute_difference_as_percent_of_the_mean_size": 6.5, "mean_absolute_difference_in_changes_between_members_as_percent_of_their_mean_size": 9.4}, "LDA against r²SCAN+rVV10": {"on_each_member's_sign": {"agree": 3, "disagree": 0}, "on_each_pair's_order": {"agree": 3, "disagree": 0}, "mean_difference": 0.3, "mean_absolute_difference_as_percent_of_the_mean_size": 2.5, "mean_absolute_difference_in_changes_between_members_as_percent_of_their_mean_size": 18.9}}}, {"quantity": "the wurtzite phase's e33, in C/m²", "methods_and_checks": ["DFT, for one domain at 0 K, from structures that the learned potential PET-MAD proposed. Each functional has its own relaxations. This quantity wasn't checked against measurements in GaN."], "members": [{"member": "Mg", "r²SCAN+rVV10": 1.25, "r²SCAN": 1.17, "PBEsol": 1.23, "LDA": 1.3}, {"member": "Ca", "r²SCAN+rVV10": 1.13, "r²SCAN": 1.06, "PBEsol": 1.1, "LDA": 1.17}, {"member": "Zn", "r²SCAN+rVV10": 1.19, "r²SCAN": 1.11, "PBEsol": 1.15, "LDA": 1.23}], "agreement": {"margin": 0.015, "all methods": {"on_each_member's_sign": {"agree": 3, "disagree": 0}, "on_each_pair's_order": {"agree": 3, "disagree": 0}}, "r²SCAN against r²SCAN+rVV10": {"on_each_member's_sign": {"agree": 3, "disagree": 0}, "on_each_pair's_order": {"agree": 3, "disagree": 0}, "mean_difference": -0.0767, "mean_absolute_difference_as_percent_of_the_mean_size": 6.4, "mean_absolute_difference_in_changes_between_members_as_percent_of_their_mean_size": 8.3}, "PBEsol against r²SCAN+rVV10": {"on_each_member's_sign": {"agree": 3, "disagree": 0}, "on_each_pair's_order": {"agree": 3, "disagree": 0}, "mean_difference": -0.03, "mean_absolute_difference_as_percent_of_the_mean_size": 2.5, "mean_absolute_difference_in_changes_between_members_as_percent_of_their_mean_size": 16.7}, "LDA against r²SCAN+rVV10": {"on_each_member's_sign": {"agree": 3, "disagree": 0}, "on_each_pair's_order": {"agree": 3, "disagree": 0}, "mean_difference": 0.0433, "mean_absolute_difference_as_percent_of_the_mean_size": 3.6, "mean_absolute_difference_in_changes_between_members_as_percent_of_their_mean_size": 8.3}}}, {"quantity": "the wurtzite phase's d33 with its plane clamped, in pm/V", "methods_and_checks": ["DFT, for one domain at 0 K, from structures that the learned potential PET-MAD proposed. Each functional has its own relaxations. This quantity wasn't checked against measurements in GaN."], "members": [{"member": "Mg", "r²SCAN+rVV10": 3.86, "r²SCAN": 3.66, "PBEsol": 4.03, "LDA": 3.99}, {"member": "Ca", "r²SCAN+rVV10": 3.76, "r²SCAN": 3.56, "PBEsol": 3.9, "LDA": 3.9}, {"member": "Zn", "r²SCAN+rVV10": 3.55, "r²SCAN": 3.34, "PBEsol": 3.63, "LDA": 3.61}], "agreement": {"margin": 0.05, "all methods": {"on_each_member's_sign": {"agree": 3, "disagree": 0}, "on_each_pair's_order": {"agree": 3, "disagree": 0}}, "r²SCAN against r²SCAN+rVV10": {"on_each_member's_sign": {"agree": 3, "disagree": 0}, "on_each_pair's_order": {"agree": 3, "disagree": 0}, "mean_difference": -0.203, "mean_absolute_difference_as_percent_of_the_mean_size": 5.5, "mean_absolute_difference_in_changes_between_members_as_percent_of_their_mean_size": 3.2}, "PBEsol against r²SCAN+rVV10": {"on_each_member's_sign": {"agree": 3, "disagree": 0}, "on_each_pair's_order": {"agree": 3, "disagree": 0}, "mean_difference": 0.13, "mean_absolute_difference_as_percent_of_the_mean_size": 3.5, "mean_absolute_difference_in_changes_between_members_as_percent_of_their_mean_size": 29.0}, "LDA against r²SCAN+rVV10": {"on_each_member's_sign": {"agree": 3, "disagree": 0}, "on_each_pair's_order": {"agree": 3, "disagree": 0}, "mean_difference": 0.11, "mean_absolute_difference_as_percent_of_the_mean_size": 3.0, "mean_absolute_difference_in_changes_between_members_as_percent_of_their_mean_size": 25.8}}}, {"quantity": "the wurtzite phase's thickness coupling kt², in %", "methods_and_checks": ["DFT, for one domain at 0 K, from structures that the learned potential PET-MAD proposed. Each functional has its own relaxations. This quantity wasn't checked against measurements in GaN."], "members": [{"member": "Mg", "r²SCAN+rVV10": 4.4, "r²SCAN": 3.9, "PBEsol": 4.2, "LDA": 4.6}, {"member": "Ca", "r²SCAN+rVV10": 3.8, "r²SCAN": 3.3, "PBEsol": 3.6, "LDA": 4.0}, {"member": "Zn", "r²SCAN+rVV10": 3.7, "r²SCAN": 3.2, "PBEsol": 3.5, "LDA": 3.8}], "agreement": {"margin": 0.15, "all methods": {"on_each_member's_sign": {"agree": 3, "disagree": 0}, "on_each_pair's_order": {"agree": 2, "disagree": 0, "too_close_to_tell": 1}}, "r²SCAN against r²SCAN+rVV10": {"on_each_member's_sign": {"agree": 3, "disagree": 0}, "on_each_pair's_order": {"agree": 2, "disagree": 0, "too_close_to_tell": 1}, "mean_difference": -0.5, "mean_absolute_difference_as_percent_of_the_mean_size": 12.6, "mean_absolute_difference_in_changes_between_members_as_percent_of_their_mean_size": 0.0}, "PBEsol against r²SCAN+rVV10": {"on_each_member's_sign": {"agree": 3, "disagree": 0}, "on_each_pair's_order": {"agree": 2, "disagree": 0, "too_close_to_tell": 1}, "mean_difference": -0.2, "mean_absolute_difference_as_percent_of_the_mean_size": 5.0, "mean_absolute_difference_in_changes_between_members_as_percent_of_their_mean_size": 0.0}, "LDA against r²SCAN+rVV10": {"on_each_member's_sign": {"agree": 3, "disagree": 0}, "on_each_pair's_order": {"agree": 2, "disagree": 0, "too_close_to_tell": 1}, "mean_difference": 0.167, "mean_absolute_difference_as_percent_of_the_mean_size": 4.2, "mean_absolute_difference_in_changes_between_members_as_percent_of_their_mean_size": 14.3}}}, {"quantity": "the wurtzite phase's C33, in GPa", "methods_and_checks": ["DFT, for one domain at 0 K, from structures that the learned potential PET-MAD proposed. Each functional has its own relaxations. Against measurements, the stiffness of stress-free cells in r²SCAN+rVV10 had errors of −2 to +5% (5 values) in GaN."], "members": [{"member": "Mg", "r²SCAN+rVV10": 323.0, "r²SCAN": 320.0, "PBEsol": 304.0, "LDA": 325.0}, {"member": "Ca", "r²SCAN+rVV10": 299.0, "r²SCAN": 297.0, "PBEsol": 283.0, "LDA": 301.0}, {"member": "Zn", "r²SCAN+rVV10": 336.0, "r²SCAN": 333.0, "PBEsol": 318.0, "LDA": 340.0}], "agreement": {"margin": 1.5, "all methods": {"on_each_member's_sign": {"agree": 3, "disagree": 0}, "on_each_pair's_order": {"agree": 3, "disagree": 0}}, "r²SCAN against r²SCAN+rVV10": {"on_each_member's_sign": {"agree": 3, "disagree": 0}, "on_each_pair's_order": {"agree": 3, "disagree": 0}, "mean_difference": -2.67, "mean_absolute_difference_as_percent_of_the_mean_size": 0.8, "mean_absolute_difference_in_changes_between_members_as_percent_of_their_mean_size": 2.7}, "PBEsol against r²SCAN+rVV10": {"on_each_member's_sign": {"agree": 3, "disagree": 0}, "on_each_pair's_order": {"agree": 3, "disagree": 0}, "mean_difference": -17.7, "mean_absolute_difference_as_percent_of_the_mean_size": 5.5, "mean_absolute_difference_in_changes_between_members_as_percent_of_their_mean_size": 8.1}, "LDA against r²SCAN+rVV10": {"on_each_member's_sign": {"agree": 3, "disagree": 0}, "on_each_pair's_order": {"agree": 3, "disagree": 0}, "mean_difference": 2.67, "mean_absolute_difference_as_percent_of_the_mean_size": 0.8, "mean_absolute_difference_in_changes_between_members_as_percent_of_their_mean_size": 5.4}}}]}